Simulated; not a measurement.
{"material": "LaLuO₃/SrHfO₃ on SrHfO₃(001)", "family": "junctions of perovskite oxides", "design": {"substrate": "SrHfO3", "face": "001", "first": "LaLuO3", "second": "SrHfO3"}, "junction": "LaLuO₃/SrHfO₃ on SrHfO₃(001)", "structure": "perovskite", "substrate": "SrHfO₃", "face": "(001)", "method": {"program": "dft", "version": "0.2.0 for most permittivities and relaxations of superlattices", "settings": "PAW at 520 eV. Each layer is relaxed in r²SCAN as a strained bulk crystal. Its band edges are those of a dielectric-dependent hybrid, which is PBE0 with its share of exact exchange set once to the inverse of the layer's electronic permittivity in r²SCAN. r²SCAN adds the shifts from a finer k-mesh and from spin–orbit coupling. The potentials at the atoms of an r²SCAN superlattice line up the two layers, whose middles are held while the interfaces relax, and the barriers are the mean of its two interfaces'."}, "check_against_measurements": {"summary": "The barrier for holes was compared with five measured junctions (Schafranek et al., 2011; Treske et al., 2015; Baniecki et al., 2017; Kim et al., 2019; Hoffmann et al., 2026), which are too few for a verdict. Two of the five are photoemission values that their authors think 0.3 and 0.4 eV too small, and two more junctions were left out since laboratories disagree. Its mean error was 0.58 eV in a value, more than the measured values' mean size of 0.34 eV, and 0.43 eV in a change between two junctions, which beats predicting no change (0.73 eV) only through one of the five. Two barriers calculated as 1.1 eV were measured as 0.16 and 0.30 eV, and one calculated as −0.54 eV as 0.15 eV. HSE06, which hadn't been chosen beforehand, did better on the same five, with 0.37 eV in a value and 0.16 eV in a change. The barrier for electrons did worse than predicting no change, with a mean error of 1.2 eV on six junctions, whose values were derived from valence offsets and gaps, or from tunnelling fits that their authors call underestimates (Kim et al., 2017 and 2019; Cho et al., 2021). Alloys and the gaps are unchecked.", "properties": {"barrier for holes": {"bar": "missed, with too few cases, an error in a change of 0.43 eV, against a bar of 0.35 and 0.73 for predicting no change, and an error in a value of 0.58 eV, against a bar of 0.17", "least_change_taken_as_resolved": "0.75 eV"}}, "failed": {"barrier for electrons": "an error in a change of 0.83 eV, against a bar of 0.13 and 0.27 for predicting no change"}}, "warnings": "An alloy is one small ordered cell, the interfaces are undoped, and the atoms don't vibrate. Whether a layer could be grown, or would relax its strain, separate or take another structure, is untested. Each bulk layer keeps a centre of inversion, so a ferroelectric is calculated unpolarised. The superlattice's free planes can polarise. In five junctions with a titanate, barring their moves in the plane changed the r²SCAN line-up by up to 0.05 eV. Relaxed in the DFT code's r²SCAN, eleven alloys' lattice constants lay from 0.1% below to 0.8% above the interpolated ones, so an alloy's strains can be out by that much. Two B cations in equal amounts are in rock-salt order, whose gap may be far from a random alloy's. The layers share an AO plane at one interface and a BO₂ plane at the other, and the barriers are the mean of the two. Those planes leave no charge even where the cations' valences differ, so any electron gas is left out.", "definitions": "The barrier for electrons is the second layer's conduction edge less the first's, and that for holes is the first's valence edge less the second's. Of the four methods, the last is the result, and the only one that the check against measurements speaks of. The substrate only sets the lattice in the plane. Strain is positive under tension, against a lattice that in an alloy is interpolated linearly between calculated ones.", "barriers_from_the_first_layer_into_the_second_eV": {"r²SCAN": {"electrons": -0.699, "holes": 0.875}, "HSE06": {"electrons": -1.031, "holes": 0.578}, "dielectric-dependent hybrid": {"electrons": -0.946, "holes": 0.69}, "that hybrid with spin–orbit coupling": {"electrons": -1.009, "holes": 0.858}}, "calculated_alignment": "staggered (type II)", "layers": [{"material": "LaLuO₃", "is_an_ordered_model_of_an_alloy": false, "strains_along_the_cell_vectors_in_the_plane_percent": [-2.28, -2.28], "principal_strains_in_the_plane_percent": [-2.28, -2.28], "strain_along_the_growth_percent": 2.27, "mean_bonds_A": {"Lu–O": 2.194}, "warning": "The spin–orbit shift of a valence edge with Lu 4f in it is r²SCAN's, and is too large. In LaLuO₃ the DFT code gives 0.21 eV in r²SCAN, and 0.04 eV in the hybrid itself.", "mean_B_O_B_angles_degrees": {"in the plane": 141.7, "across the plane": 143.1}, "electronic_permittivity_r2scan": 4.38, "share_of_exact_exchange": 0.228, "orbitals_of_the_edges_r2scan": {"valence": {"O 2p": 0.65, "Lu 5p": 0.007, "Lu 4f": 0.304, "La 5d": 0.025, "La 4f": 0.008}, "conduction": {"O 2p": 0.019, "Lu 5d": 0.316, "La 5d": 0.129, "La 4f": 0.536}}, "gap_eV": {"r²SCAN": 4.585, "HSE06": 6.294, "dielectric-dependent hybrid": 6.797, "that hybrid with spin–orbit coupling": 6.587}, "structure_before_relaxing_A": {"symbols": ["O", "O", "O", "O", "O", "O", "O", "O", "O", "O", "O", "O", "Lu", "Lu", "Lu", "Lu", "La", "La", "La", "La"], "cell": [[5.78, 0.0, 0.0], [0.0, 5.78, 0.0], [0.0, 0.0, 8.481684]], "positions": [[1.3005, 1.5895, -0.212044], [4.1905, 1.3005, 0.212044], [1.5895, 4.4795, -0.212044], [4.4795, 4.1905, 0.212044], [0.288997, 0.0, 2.120421], [2.601003, 2.89, 2.120421], [1.3005, 1.5895, 4.452886], [4.1905, 1.3005, 4.028798], [1.5895, 4.4795, 4.452886], [4.4795, 4.1905, 4.028798], [-0.288997, 0.0, 6.361263], [3.178997, 2.89, 6.361263], [0.0, 0.0, 0.0], [2.89, 2.89, 0.0], [0.0, 0.0, 4.240842], [2.89, 2.89, 4.240842], [2.89, 0.0, 2.120421], [0.0, 2.89, 2.120421], [2.89, 0.0, 6.361263], [0.0, 2.89, 6.361263]]}, "structure_after_relaxing_A": {"symbols": ["O", "O", "O", "O", "O", "O", "O", "O", "O", "O", "O", "O", "Lu", "Lu", "Lu", "Lu", "La", "La", "La", "La"], "cell": [[5.78, 0.0, 0.0], [0.0, 5.78, 0.0], [0.0, 0.0, 8.554564]], "positions": [[1.138416, 1.752707, 7.993727], [4.028416, 1.137293, 0.560837], [1.751584, 4.642707, 7.993727], [4.641584, 4.027293, 0.560837], [0.667653, 0.248697, 2.138641], [2.222347, 3.138697, 2.138641], [1.138416, 1.752707, 4.838119], [4.028416, 1.137293, 3.716445], [1.751584, 4.642707, 4.838119], [4.641584, 4.027293, 3.716445], [5.112347, -0.248697, 6.415923], [3.557653, 2.641303, 6.415923], [-0.0, -0.0, 0.0], [2.89, 2.89, 0.0], [0.0, -0.0, 4.277282], [2.89, 2.89, 4.277282], [2.978996, -0.257198, 2.138641], [-0.088996, 2.632802, 2.138641], [2.801004, 0.257198, 6.415923], [0.088996, 3.147198, 6.415923]]}}, {"material": "SrHfO₃", "is_an_ordered_model_of_an_alloy": false, "strains_along_the_cell_vectors_in_the_plane_percent": [0.0, 0.0], "principal_strains_in_the_plane_percent": [0.0, 0.0], "strain_along_the_growth_percent": -0.1, "mean_bonds_A": {"Hf–O": 2.082}, "mean_B_O_B_angles_degrees": {"in the plane": 158.0, "across the plane": 157.3}, "electronic_permittivity_r2scan": 4.08, "share_of_exact_exchange": 0.245, "orbitals_of_the_edges_r2scan": {"valence": {"O 2p": 0.979, "Hf 5p": 0.009, "Hf 4f": 0.009}, "conduction": {"O 2p": 0.023, "Hf 5d": 0.977}}, "gap_eV": {"r²SCAN": 4.762, "HSE06": 5.842, "dielectric-dependent hybrid": 6.542, "that hybrid with spin–orbit coupling": 6.437}, "structure_before_relaxing_A": {"symbols": ["O", "O", "O", "O", "O", "O", "O", "O", "O", "O", "O", "O", "Hf", "Hf", "Hf", "Hf", "Sr", "Sr", "Sr", "Sr"], "cell": [[5.78, 0.0, 0.0], [0.0, 5.78, 0.0], [0.0, 0.0, 8.174]], "positions": [[1.3005, 1.5895, -0.204354], [4.1905, 1.3005, 0.204354], [1.5895, 4.4795, -0.204354], [4.4795, 4.1905, 0.204354], [0.288995, 0.0, 2.0435], [2.601005, 2.89, 2.0435], [1.3005, 1.5895, 4.291354], [4.1905, 1.3005, 3.882646], [1.5895, 4.4795, 4.291354], [4.4795, 4.1905, 3.882646], [-0.288995, 0.0, 6.1305], [3.178995, 2.89, 6.1305], [0.0, 0.0, 0.0], [2.89, 2.89, 0.0], [0.0, 0.0, 4.087], [2.89, 2.89, 4.087], [2.89, 0.0, 2.0435], [0.0, 2.89, 2.0435], [2.89, 0.0, 6.1305], [0.0, 2.89, 6.1305]]}, "structure_after_relaxing_A": {"symbols": ["O", "O", "O", "O", "O", "O", "O", "O", "O", "O", "O", "O", "Hf", "Hf", "Hf", "Hf", "Sr", "Sr", "Sr", "Sr"], "cell": [[5.78, 0.0, 0.0], [0.0, 5.78, 0.0], [0.0, 0.0, 8.165971]], "positions": [[1.258834, 1.631939, 7.868337], [4.148834, 1.258061, 0.297634], [1.631166, 4.521939, 7.868337], [4.521166, 4.148061, 0.297634], [0.401186, 0.085236, 2.041493], [2.488814, 2.975236, 2.041493], [1.258834, 1.631939, 4.380619], [4.148834, 1.258061, 3.785352], [1.631166, 4.521939, 4.380619], [4.521166, 4.148061, 3.785352], [5.378814, -0.085236, 6.124478], [3.291186, 2.804764, 6.124478], [0.0, -0.0, 0.0], [2.89, 2.89, 0.0], [0.0, -0.0, 4.082985], [2.89, 2.89, 4.082985], [2.920669, -0.14694, 2.041493], [-0.030669, 2.74306, 2.041493], [2.859331, 0.14694, 6.124478], [0.030669, 3.03694, 6.124478]]}}], "superlattice": {"thicknesses_A": {"LaLuO₃": 23.5, "SrHfO₃": 26.5}, "atoms_held": [1, 3, 6, 8, 11, 14, 17, 20, 23, 26, 29, 31, 34, 36, 39, 42, 45, 48, 51, 53, 56, 59, 63, 66, 70, 73, 76, 79, 82, 85, 89, 92, 95, 98, 102, 105, 108, 111, 115, 118], "structure_before_relaxing_A": {"symbols": ["O", "O", "O", "O", "O", "O", "O", "O", "O", "O", "O", "O", "O", "O", "O", "O", "O", "O", "O", "O", "O", "O", "O", "O", "O", "O", "O", "O", "O", "O", "O", "O", "O", "Lu", "Lu", "Lu", "Lu", "Lu", "Lu", "Lu", "Lu", "Lu", "Lu", "Lu", "La", "La", "La", "La", "La", "La", "La", "La", "La", "La", "La", "O", "O", "O", "O", "O", "O", "O", "O", "O", "O", "O", "O", "O", "O", "O", "O", "O", "O", "O", "O", "O", "O", "O", "O", "O", "O", "O", "O", "O", "O", "O", "O", "O", "O", "O", "O", "O", "O", "O", "Hf", "Hf", "Hf", "Hf", "Hf", "Hf", "Hf", "Hf", "Hf", "Hf", "Hf", "Hf", "Hf", "Sr", "Sr", "Sr", "Sr", "Sr", "Sr", "Sr", "Sr", "Sr", "Sr", "Sr", "Sr", "Sr"], "cell": [[5.78, 0.0, 0.0], [0.0, 5.78, 0.0], [0.0, 0.0, 50.064457]], "positions": [[1.138416, 1.752707, 49.50362], [1.138416, 1.752707, 7.993727], [1.138416, 1.752707, 16.548291], [4.028416, 1.137293, 9.115401], [4.028416, 1.137293, 17.669965], [1.751584, 4.642707, 49.50362], [1.751584, 4.642707, 7.993727], [1.751584, 4.642707, 16.548291], [4.641584, 4.027293, 9.115401], [4.641584, 4.027293, 17.669965], [0.667653, 0.248697, 2.138641], [0.667653, 0.248697, 10.693205], [0.667653, 0.248697, 19.247769], [2.222347, 3.138697, 2.138641], [2.222347, 3.138697, 10.693205], [2.222347, 3.138697, 19.247769], [1.138416, 1.752707, 4.838119], [1.138416, 1.752707, 13.392683], [1.138416, 1.752707, 21.947247], [4.028416, 1.137293, 3.716445], [4.028416, 1.137293, 12.271009], [4.028416, 1.137293, 20.825573], [1.751584, 4.642707, 4.838119], [1.751584, 4.642707, 13.392683], [1.751584, 4.642707, 21.947247], [4.641584, 4.027293, 3.716445], [4.641584, 4.027293, 12.271009], [4.641584, 4.027293, 20.825573], [5.112347, 5.531303, 6.415923], [5.112347, 5.531303, 14.970487], [3.557653, 2.641303, 6.415923], [3.557653, 2.641303, 14.970487], [3.557653, 2.641303, 23.525051], [0.0, 0.0, -0.0], [0.0, 0.0, 8.554564], [0.0, 0.0, 17.109128], [2.89, 2.89, 8.554564], [2.89, 2.89, 17.109128], [0.0, 0.0, 4.277282], [0.0, 0.0, 12.831846], [0.0, 0.0, 21.38641], [2.89, 2.89, 4.277282], [2.89, 2.89, 12.831846], [2.89, 2.89, 21.38641], [2.978996, 5.522802, 2.138641], [2.978996, 5.522802, 10.693205], [2.978996, 5.522802, 19.247769], [5.691004, 2.632802, 2.138641], [5.691004, 2.632802, 10.693205], [5.691004, 2.632802, 19.247769], [2.801004, 0.257198, 6.415923], [2.801004, 0.257198, 14.970487], [0.088996, 3.147198, 6.415923], [0.088996, 3.147198, 14.970487], [0.088996, 3.147198, 23.525051], [1.258834, 1.631939, 25.26891], [1.258834, 1.631939, 33.434881], [1.258834, 1.631939, 41.600852], [4.148834, 1.258061, 25.864178], [4.148834, 1.258061, 34.030149], [4.148834, 1.258061, 42.19612], [4.148834, 1.258061, 0.297634], [1.631166, 4.521939, 25.26891], [1.631166, 4.521939, 33.434881], [1.631166, 4.521939, 41.600852], [4.521166, 4.148061, 25.864178], [4.521166, 4.148061, 34.030149], [4.521166, 4.148061, 42.19612], [4.521166, 4.148061, 0.297634], [0.401186, 0.085236, 27.608037], [0.401186, 0.085236, 35.774008], [0.401186, 0.085236, 43.939979], [2.488814, 2.975236, 27.608037], [2.488814, 2.975236, 35.774008], [2.488814, 2.975236, 43.939979], [1.258834, 1.631939, 29.947163], [1.258834, 1.631939, 38.113134], [1.258834, 1.631939, 46.279105], [4.148834, 1.258061, 29.351896], [4.148834, 1.258061, 37.517867], [4.148834, 1.258061, 45.683838], [1.631166, 4.521939, 29.947163], [1.631166, 4.521939, 38.113134], [1.631166, 4.521939, 46.279105], [4.521166, 4.148061, 29.351896], [4.521166, 4.148061, 37.517867], [4.521166, 4.148061, 45.683838], [5.378814, 5.694764, 23.525051], [5.378814, 5.694764, 31.691022], [5.378814, 5.694764, 39.856993], [5.378814, 5.694764, 48.022964], [3.291186, 2.804764, 31.691022], [3.291186, 2.804764, 39.856993], [3.291186, 2.804764, 48.022964], [0.0, 0.0, 25.566544], [0.0, 0.0, 33.732515], [0.0, 0.0, 41.898486], [2.89, 2.89, 25.566544], [2.89, 2.89, 33.732515], [2.89, 2.89, 41.898486], [2.89, 2.89, 0.0], [0.0, 0.0, 29.649529], [0.0, 0.0, 37.8155], [0.0, 0.0, 45.981471], [2.89, 2.89, 29.649529], [2.89, 2.89, 37.8155], [2.89, 2.89, 45.981471], [2.920669, 5.63306, 27.608037], [2.920669, 5.63306, 35.774008], [2.920669, 5.63306, 43.939979], [5.749331, 2.74306, 27.608037], [5.749331, 2.74306, 35.774008], [5.749331, 2.74306, 43.939979], [2.859331, 0.14694, 23.525051], [2.859331, 0.14694, 31.691022], [2.859331, 0.14694, 39.856993], [2.859331, 0.14694, 48.022964], [0.030669, 3.03694, 31.691022], [0.030669, 3.03694, 39.856993], [0.030669, 3.03694, 48.022964]]}, "structure_after_relaxing_A": {"symbols": ["O", "O", "O", "O", "O", "O", "O", "O", "O", "O", "O", "O", "O", "O", "O", "O", "O", "O", "O", "O", "O", "O", "O", "O", "O", "O", "O", "O", "O", "O", "O", "O", "O", "Lu", "Lu", "Lu", "Lu", "Lu", "Lu", "Lu", "Lu", "Lu", "Lu", "Lu", "La", "La", "La", "La", "La", "La", "La", "La", "La", "La", "La", "O", "O", "O", "O", "O", "O", "O", "O", "O", "O", "O", "O", "O", "O", "O", "O", "O", "O", "O", "O", "O", "O", "O", "O", "O", "O", "O", "O", "O", "O", "O", "O", "O", "O", "O", "O", "O", "O", "O", "Hf", "Hf", "Hf", "Hf", "Hf", "Hf", "Hf", "Hf", "Hf", "Hf", "Hf", "Hf", "Hf", "Sr", "Sr", "Sr", "Sr", "Sr", "Sr", "Sr", "Sr", "Sr", "Sr", "Sr", "Sr", "Sr"], "cell": [[5.78, 0.0, 0.0], [0.0, 5.78, 0.0], [0.0, 0.0, 50.064457]], "positions": [[1.14487, 1.849739, 49.81449], [1.138416, 1.752707, 7.993727], [1.144475, 1.74478, 16.537746], [4.028416, 1.137293, 9.115401], [4.027432, 1.140509, 17.680441], [1.853976, 4.67295, 49.825675], [1.751584, 4.642707, 7.993727], [1.743051, 4.637493, 16.542185], [4.641584, 4.027293, 9.115401], [4.633476, 4.034278, 17.69554], [0.63299, 0.238863, 2.179996], [0.667653, 0.248697, 10.693205], [0.659949, 0.252902, 19.246374], [2.285214, 3.099134, 2.110538], [2.222347, 3.138697, 10.693205], [2.215291, 3.135762, 19.240909], [1.142941, 1.761488, 4.835583], [1.138416, 1.752707, 13.392683], [1.053538, 1.804152, 21.883465], [4.033146, 1.156203, 3.695782], [4.028416, 1.137293, 12.271009], [4.000254, 1.126104, 20.844407], [1.750478, 4.648983, 4.822464], [1.751584, 4.642707, 13.392683], [1.674025, 4.582616, 21.923257], [4.638074, 4.040318, 3.697184], [4.641584, 4.027293, 12.271009], [4.620124, 4.019496, 20.894339], [5.104591, 5.531738, 6.421973], [5.112347, 5.531303, 14.970487], [3.56086, 2.643094, 6.41234], [3.557653, 2.641303, 14.970487], [3.457936, 2.760583, 23.556514], [0.032279, 0.004234, 0.034786], [0.0, 0.0, 8.554564], [-0.003696, 0.003115, 17.111701], [2.89, 2.89, 8.554564], [2.887124, 2.890678, 17.112149], [-0.017527, 0.008357, 4.286903], [0.0, 0.0, 12.831846], [0.009098, 0.001589, 21.373315], [2.90583, 2.898854, 4.281833], [2.89, 2.89, 12.831846], [2.845764, 2.878736, 21.376014], [2.948802, 5.551035, 2.114334], [2.978996, 5.522802, 10.693205], [2.972967, 5.523482, 19.256879], [5.700427, 2.642848, 2.115958], [5.691004, 2.632802, 10.693205], [5.678144, 2.638798, 19.281862], [2.792586, 0.258944, 6.41484], [2.801004, 0.257198, 14.970487], [0.095063, 3.148385, 6.416481], [0.088996, 3.147198, 14.970487], [0.067843, 3.149298, 23.452762], [1.223771, 1.674513, 25.187182], [1.258834, 1.631939, 33.434881], [1.259816, 1.631518, 41.596525], [4.134346, 1.259776, 25.924161], [4.148834, 1.258061, 34.030149], [4.148625, 1.25862, 42.194323], [4.036578, 1.255772, 0.530817], [1.602064, 4.506658, 25.218403], [1.631166, 4.521939, 33.434881], [1.630487, 4.519396, 41.5994], [4.518868, 4.152487, 25.911344], [4.521166, 4.148061, 34.030149], [4.519361, 4.148445, 42.194872], [4.546831, 4.056791, 0.540446], [0.422524, 0.100449, 27.600412], [0.401186, 0.085236, 35.774008], [0.405759, 0.087944, 43.934927], [2.476638, 2.97501, 27.600516], [2.488814, 2.975236, 35.774008], [2.488123, 2.970664, 43.945889], [1.262605, 1.634274, 29.949952], [1.258834, 1.631939, 38.113134], [1.268148, 1.631968, 46.287375], [4.156521, 1.267118, 29.351724], [4.148834, 1.258061, 37.517867], [4.157025, 1.271563, 45.678183], [1.632055, 4.524178, 29.94276], [1.631166, 4.521939, 38.113134], [1.636649, 4.520911, 46.280076], [4.51634, 4.159183, 29.345827], [4.521166, 4.148061, 37.517867], [4.517077, 4.149595, 45.665517], [5.272941, 5.602188, 23.564022], [5.382239, 5.695389, 31.687164], [5.378814, 5.694764, 39.856993], [5.344156, 5.652511, 47.988883], [3.291257, 2.808442, 31.687804], [3.291186, 2.804764, 39.856993], [3.30816, 2.786116, 48.061154], [-0.031979, 0.026774, 25.553748], [0.0, 0.0, 33.732515], [0.001277, -0.000708, 41.90197], [2.914265, 2.902954, 25.554625], [2.89, 2.89, 33.732515], [2.889207, 2.889066, 41.900164], [2.845224, 2.907641, 0.034594], [0.004514, 0.004038, 29.644645], [0.0, 0.0, 37.8155], [-0.002549, 0.004371, 45.99027], [2.889493, 2.890682, 29.645732], [2.89, 2.89, 37.8155], [2.895125, 2.896237, 45.984411], [2.92217, 5.628044, 27.632388], [2.920669, 5.63306, 35.774008], [2.922018, 5.634338, 43.940872], [5.751008, 2.749441, 27.621761], [5.749331, 2.74306, 35.774008], [5.749165, 2.741285, 43.936989], [2.821422, 0.204691, 23.490415], [2.861426, 0.146674, 31.694096], [2.859331, 0.14694, 39.856993], [2.870839, 0.174462, 47.992199], [0.031001, 3.03837, 31.693823], [0.030669, 3.03694, 39.856993], [0.025436, 3.067299, 47.987008]]}}, "run_times": ["r²SCAN relaxation of a strained layer in the DFT code, 4 runs (20 atoms): 47 to 113 s each on 16 vCPUs (AMD EPYC, Intel Xeon).", "r²SCAN bands and permittivity of a strained layer in the DFT code, 2 runs (20 atoms): 124 to 180 s each on 16 vCPUs (AMD EPYC, Intel Xeon).", "r²SCAN, HSE06, dielectric-dependent hybrid and spin–orbit levels of a strained layer in the DFT code, 2 runs (20 atoms): 177 to 430 s each on 16 vCPUs (AMD EPYC, Intel Xeon).", "r²SCAN relaxation of the superlattice (120 atoms): 358 s on 16 vCPUs (AMD EPYC)."]}